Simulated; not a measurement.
{"molecule": "Ru(MeCp)(dmpd)", "what": "How (2,4-dimethylpentadienyl)(methylcyclopentadienyl)ruthenium ionises, takes up an electron and breaks into ions, in the gas", "formula": "C13H18Ru", "ligands": {"MeCp": "methylcyclopentadienyl", "dmpd": "2,4-dimethylpentadienyl"}, "about": "Each species is calculated as one molecule in vacuum, in its lowest form found. Molecules are chosen to fill series, and some have never been made.", "series": ["The ions of Ru(dmpd)X, in the gas", "The ions of Ru(MeCp)X, in the gas", "The ions of Ru(MeCp)₂₋ₙ(dmpd)ₙ, in the gas", "Ions by the loss of X from Ru(dmpd)X, in the gas", "Ions by the loss of MeCp from Ru(MeCp)X, in the gas", "Ions by the loss of dmpd from Ru(dmpd)X, in the gas", "Ions by the loss of X from Ru(MeCp)X, in the gas"], "method": {"program": "PySCF 2.15.1, with density fitting. Our own code converges most of its orbitals, by direct minimisation, moves the atoms, and does some of its sums in a faster order.", "structures": "Relaxed in ωB97X-D3(BJ) and def2-TZVP (def2-SVP on C and H past 12 atoms), with core potentials beyond Kr, and with diffuse s and p functions for an anion. Differences of its forces gave the harmonic vibrations. Hirshfeld's charges and spins rest on spherical, spin-restricted Hartree–Fock atoms in their ground configurations, with fractional fillings.", "search": "A neutral's shapes, conformers and spins were searched with the learned potential OrbMol-v2, and then with DFT. Each ion was relaxed in its likely spins, first in def2-SVP, from the neutral's structure, from forms that the potential proposed and, with up to 8 atoms, from stretched and bent ones. It's the lowest form that any start reached, even if its bonds changed. Other isomers weren't searched for, and may lie lower. For Ru(MeCp)(dmpd)⁻, a low form with other bonds that the search had passed over was then tried in ωB97M-V. Whatever its spin, such a further form is given only if, with the shared terms, it's over 0.05 eV below the first in ωB97M-V, and below it in another functional too.", "energies": "Differences of single points on those structures, with all electrons and scalar relativity (X2C), in x2c-TZVPPall with diffuse s, p and d functions (on H, x2c-TZVPall with a diffuse s). Each electronic state is the lowest found in ωB97X-D3(BJ), and the other methods start from it. Open shells are unrestricted, and so is a singlet where that was found to lower it. The main method is ωB97M-V, whose VV10 term is added after convergence, and B2GP-PLYP is a double hybrid. Each species has the spin that is lowest in ωB97M-V, unless all three other functionals put another lower. PBE0, and r²SCAN more so, tend to spread a hole or an extra electron too widely, which makes such ions too stable. An anion counts only if it holds its electron, in ωB97M-V and at its own structure, since the energy of one that doesn't depends on the basis.", "shared_terms": "Every method's value includes the same spin–orbit shift, from two-component X2C with Boettger's screening, in a split-valence basis, with 30% exact and 70% non-collinear Slater exchange, whose spin part is scaled where a transition metal's spin would otherwise change. In tests that scaling itself lowered a state by up to 0.14 eV (2% of an ionisation energy), and which states had it isn't recorded. The shift can also miss much of a degenerate level's lowering, which matters most in small radicals of heavy metals. Adiabatic values and thresholds are for 0 K, with the same unscaled zero-point energies. Vertical ones have none. An affinity is positive where the anion lies below the neutral.", "neutrals_whose_search_was_refined_in_PBE0-D3(BJ)_in_dft": ["Ru(MeCp)(dmpd)", "Ru(dmpd)", "MeCp", "Ru(MeCp)", "dmpd"]}, "checks_against_measurements": ["On 24 measured vertical ionisation energies of transition metals' compounds (d⁰ and d¹⁰ halides and oxides, metallocenes and two carbonyls), ωB97M-V is off by a mean of 0.22 eV (2.3%), which passes the limit of 5% that was set beforehand, as do its trends. It had no case like this one, so this counts as unchecked.", "On 23 measured adiabatic ionisation energies of transition metals' compounds (small oxides, carbonyls, Cp compounds and three monofluorides), ωB97M-V is off by a mean of 0.22 eV (2.9%), which passes the limit of 5% that was set beforehand, as do its trends. It had no case like this one, so this counts as unchecked.", "On 36 measured adiabatic electron affinities of transition metals' compounds (mostly oxides and carbonyls, with only two halides), ωB97M-V is off by a mean of 0.20 eV (9.8%), which passes the limit of 12% that was set beforehand, as do its trends. It had no case like this one, so this counts as unchecked.", "On 14 measured vertical detachment energies (two thirds of them of metal halides' closed-shell anions), ωB97M-V is off by a mean of 0.13 eV (2.7%), but that is too few to judge. It gave no value for 1 more. Its mean signed error is -2.0%, and its largest is 0.22 eV. Its differences between related molecules are 17% off, and 5 of the 5 that are clearly not zero have the right sign. The other methods' mean errors are PBE0-D3(BJ) 11.1% on 14, r²SCAN-D4 15.0% on 14, B2GP-PLYP-D3(BJ) 5.4% on 14, CCSD(T) 1.2% on 14.", "On 16 measured thresholds of dissociative ionisation (of halomethanes, three hydrides and three carbonyls), ωB97M-V is off by a mean of 0.25 eV (2.1%), which passes the limit of 3% that was set beforehand, as do its trends. It had no case like this one, so this counts as unchecked.", "Vertical affinities and the other thresholds have no check of their own."], "check_of_the_search": "120 of these molecules, of up to 25 atoms, were drawn at random and calculated again from other starts, with twice the search. Of 63 main-group ones, 59 kept their ionisation energies and adiabatic affinity within 0.05 eV (about 0.5% of an ionisation energy), and in 1 a value changed by over 0.2 eV or only one search found the ion. Of 57 with a transition metal, 54 kept their ionisation energies and adiabatic affinity within 0.05 eV (about 0.5% of an ionisation energy), and in none a value changed by over 0.2 eV or only one search found the ion.", "check_in_a_second_code": "Psi4 1.11 repeated ωB97M-V's single points for 56 small molecules drawn at random, from its own first guess and with no search for the electronic state. Of 99 adiabatic ionisation energies and affinities, 88 agree within 0.02 eV (about 0.2% of an ionisation energy, or 1% of an affinity), and 9 differ by over 0.1 eV. In 8 of those Psi4's total energies are the higher, as they would be if it stopped in a higher state. The median difference is 0.3 meV. ", "doubts": ["Some of these results are doubtful; see the notes after them."], "ionisation": {"vertical_ionisation_energy": {"eV": {"ωB97M-V": 6.98, "PBE0-D3(BJ)": 6.92, "r²SCAN-D4": 6.9, "B2GP-PLYP-D3(BJ)": 7.16}, "agreement": "They agree on its sign, and span 0.26 eV (4% of ωB97M-V's).", "of_which_eV": {"spin–orbit": -0.01}}, "adiabatic_ionisation_energy": {"eV": {"ωB97M-V": 6.54, "PBE0-D3(BJ)": 6.48, "r²SCAN-D4": 6.45, "B2GP-PLYP-D3(BJ)": 6.68}, "agreement": "They agree on its sign, and span 0.23 eV (4% of ωB97M-V's).", "of_which_eV": {"zero-point": 0.01, "spin–orbit": -0.01}}, "the_ion's_relaxation_from_the_neutral's_structure_in_ωB97M-V_eV": -0.46, "the_orbital_that_is_emptied_in_ωB97M-V": {"percent_on": {"Ru 4d": 79, "C 2p": 16}, "rms_radius_Å": 1.4, "without_that_electron_it_is_a": "doublet"}}, "attachment": {"adiabatic_electron_affinity": {"the_ion_is": "rearranged", "eV": {"ωB97M-V": -0.56, "PBE0-D3(BJ)": -0.54, "r²SCAN-D4": -0.41}, "of_which_eV": {"zero-point": 0.18, "spin–orbit": 0.0}}, "anion's_vertical_detachment_energy": {"the_ion_is": "rearranged", "eV": {"ωB97M-V": 1.07, "PBE0-D3(BJ)": 1.11, "r²SCAN-D4": 1.15, "B2GP-PLYP-D3(BJ)": 1.14}, "agreement": "They agree on its sign, and span 0.08 eV (7% of ωB97M-V's).", "of_which_eV": {"spin–orbit": -0.01}}, "the_extra_electron's_orbital_in_the_relaxed_anion_in_ωB97M-V": {"percent_on": {"Ru 4d": 49, "C 2p": 38, "Ru 5s": 6}, "rms_radius_Å": 2.0, "without_that_electron_it_is_a": "singlet"}, "notes": ["At the neutral's structure, Ru(MeCp)(dmpd)⁻ isn't bound in these calculations, so no vertical affinity is given.", "Ru(MeCp)(dmpd)⁻ has 1 stretched or broken Ru–C bond (3.92 Å).", "A spectrum is unlikely to show the adiabatic value, since that form is so unlike the neutral, and a barrier may lie between them.", "In ωB97M-V a doublet form of Ru(MeCp)(dmpd)⁻ with the neutral's bonds lies 0.15 eV higher at 0 K, and gives an affinity of -0.71 eV.", "In ωB97M-V the anion lies above the neutral and a free electron, so it's at best metastable."]}, "breaking": {"a_threshold_is": "The least energy that an electron has to bring, for two parts at rest in their lowest forms. An ion can appear later than that, since no barrier or rate of breaking is calculated, and attachment happens only at the molecule's resonances, which aren't calculated either. A negative threshold means that the step gives out energy. To break a bond into neutrals or an ion pair, an electron usually has to excite the molecule first, which can take several eV more than the energy given. Only the breaks that are listed were calculated, and another, such as one within a ligand or the loss of H2 or HX, may need less.", "breaks": [{"parts": [{"species": "Ru(dmpd)", "name": "(2,4-dimethylpentadienyl)ruthenium", "spins": {"Ru(dmpd)": "doublet", "Ru(dmpd)⁺": "singlet", "Ru(dmpd)⁻": "triplet"}, "in_ωB97M-V_eV": {"adiabatic ionisation energy": 5.59, "adiabatic electron affinity": 0.48}}, {"species": "MeCp", "name": "methylcyclopentadienyl radical", "spins": {"MeCp": "doublet", "MeCp⁺": "triplet", "MeCp⁻": "singlet"}, "in_ωB97M-V_eV": {"adiabatic ionisation energy": 8.0, "adiabatic electron affinity": 1.6}}], "thresholds": [{"bond dissociation energy at 0 K": "Ru(MeCp)(dmpd) → Ru(dmpd) + MeCp", "eV": {"ωB97M-V": 5.34, "PBE0-D3(BJ)": 5.22, "r²SCAN-D4": 5.16, "B2GP-PLYP-D3(BJ)": 5.75}, "agreement": "They agree on its sign, and span 0.59 eV (11% of ωB97M-V's).", "of_which_eV": {"zero-point": -0.22, "spin–orbit": -0.02}}, {"dissociative ionisation": "e⁻ + Ru(MeCp)(dmpd) → Ru(dmpd)⁺ + MeCp + 2 e⁻", "eV": {"ωB97M-V": 10.93, "PBE0-D3(BJ)": 10.77, "r²SCAN-D4": 10.71, "B2GP-PLYP-D3(BJ)": 11.2}, "agreement": "They agree on its sign, and span 0.49 eV (4% of ωB97M-V's).", "of_which_eV": {"zero-point": -0.16, "spin–orbit": 0.0}, "dissociation_energy_of_Ru(MeCp)(dmpd)⁺_into_these_in_ωB97M-V_eV": 4.39}, {"dissociative ionisation": "e⁻ + Ru(MeCp)(dmpd) → Ru(dmpd) + MeCp⁺ + 2 e⁻", "eV": {"ωB97M-V": 13.34, "PBE0-D3(BJ)": 13.12, "r²SCAN-D4": 13.01, "B2GP-PLYP-D3(BJ)": 13.63}, "agreement": "They agree on its sign, and span 0.62 eV (5% of ωB97M-V's).", "of_which_eV": {"zero-point": -0.19, "spin–orbit": -0.02}, "dissociation_energy_of_Ru(MeCp)(dmpd)⁺_into_these_in_ωB97M-V_eV": 6.8}, {"dissociative attachment": "e⁻ + Ru(MeCp)(dmpd) → Ru(dmpd)⁻ + MeCp", "eV": {"ωB97M-V": 4.86, "PBE0-D3(BJ)": 4.65, "r²SCAN-D4": 4.45, "B2GP-PLYP-D3(BJ)": 5.13}, "agreement": "They agree on its sign, and span 0.68 eV (14% of ωB97M-V's).", "of_which_eV": {"zero-point": -0.3, "spin–orbit": -0.01}, "dissociation_energy_of_Ru(MeCp)(dmpd)⁻_into_these_in_ωB97M-V_eV": 4.3}, {"dissociative attachment": "e⁻ + Ru(MeCp)(dmpd) → Ru(dmpd) + MeCp⁻", "eV": {"ωB97M-V": 3.73, "PBE0-D3(BJ)": 3.67, "r²SCAN-D4": 3.66, "B2GP-PLYP-D3(BJ)": 4.09}, "agreement": "They agree on its sign, and span 0.43 eV (12% of ωB97M-V's).", "of_which_eV": {"zero-point": -0.24, "spin–orbit": -0.02}, "dissociation_energy_of_Ru(MeCp)(dmpd)⁻_into_these_in_ωB97M-V_eV": 3.18}, {"ion pair": "e⁻ + Ru(MeCp)(dmpd) → Ru(dmpd)⁺ + MeCp⁻ + e⁻", "eV": {"ωB97M-V": 9.32, "PBE0-D3(BJ)": 9.22, "r²SCAN-D4": 9.2, "B2GP-PLYP-D3(BJ)": 9.54}, "agreement": "They agree on its sign, and span 0.34 eV (4% of ωB97M-V's).", "of_which_eV": {"zero-point": -0.17, "spin–orbit": 0.0}}]}, {"parts": [{"species": "Ru(MeCp)", "name": "(methylcyclopentadienyl)ruthenium", "spins": {"Ru(MeCp)": "doublet", "Ru(MeCp)⁺": "singlet", "Ru(MeCp)⁻": "triplet"}, "in_ωB97M-V_eV": {"adiabatic ionisation energy": 5.55, "adiabatic electron affinity": 0.36}}, {"species": "dmpd", "name": "2,4-dimethylpentadienyl radical", "spins": {"dmpd": "doublet"}, "notes": ["Its ions weren't calculated here."]}], "thresholds": [{"bond dissociation energy at 0 K": "Ru(MeCp)(dmpd) → Ru(MeCp) + dmpd", "eV": {"ωB97M-V": 5.13, "PBE0-D3(BJ)": 5.08, "r²SCAN-D4": 5.08, "B2GP-PLYP-D3(BJ)": 5.69}, "agreement": "They agree on its sign, and span 0.61 eV (12% of ωB97M-V's).", "of_which_eV": {"zero-point": -0.22, "spin–orbit": -0.02}}, {"dissociative ionisation": "e⁻ + Ru(MeCp)(dmpd) → Ru(MeCp)⁺ + dmpd + 2 e⁻", "eV": {"ωB97M-V": 10.68, "PBE0-D3(BJ)": 10.61, "r²SCAN-D4": 10.63, "B2GP-PLYP-D3(BJ)": 11.11}, "agreement": "They agree on its sign, and span 0.50 eV (5% of ωB97M-V's).", "of_which_eV": {"zero-point": -0.13, "spin–orbit": -0.01}, "dissociation_energy_of_Ru(MeCp)(dmpd)⁺_into_these_in_ωB97M-V_eV": 4.14}, {"dissociative attachment": "e⁻ + Ru(MeCp)(dmpd) → Ru(MeCp)⁻ + dmpd", "eV": {"ωB97M-V": 4.76, "PBE0-D3(BJ)": 4.58, "r²SCAN-D4": 4.44, "B2GP-PLYP-D3(BJ)": 5.2}, "agreement": "They agree on its sign, and span 0.76 eV (16% of ωB97M-V's).", "of_which_eV": {"zero-point": -0.25, "spin–orbit": -0.03}, "dissociation_energy_of_Ru(MeCp)(dmpd)⁻_into_these_in_ωB97M-V_eV": 4.21}]}], "notes": ["Some or all of the channels that give an ion of dmpd are missing here, and they may need much less than those given."]}, "structures": [{"species": "Ru(MeCp)(dmpd)", "spin": "singlet", "in_ωB97X-D3(BJ)": {"parts": [{"part": "Ru", "count": 1, "Hirshfeld_charge_e": 0.34}, {"part": "MeCp", "count": 1, "distances_Å": {"Ru–C": [2.167, 2.169, 2.204, 2.216, 2.229]}, "Hirshfeld_charge_e": -0.1}, {"part": "dmpd", "count": 1, "distances_Å": {"Ru–C": [2.135, 2.136, 2.141, 2.143, 2.165]}, "Hirshfeld_charge_e": -0.23}], "angles_degrees": {"MeCp–Ru–dmpd": [174]}, "zero_point_energy_eV": 7.523, "atoms_Å": "Ru 0.000 0.000 0.000; C -1.023 -1.877 -0.631; C 0.361 -1.940 -0.983; C 0.912 -2.133 -2.365; C 1.124 -1.839 0.225; C 0.199 -1.710 1.319; C -1.126 -1.740 0.786; H -1.855 -1.921 -1.335; H 1.910 -1.680 -2.456; H 0.999 -3.207 -2.601; H 0.257 -1.674 -3.120; H 2.210 -1.890 0.298; H 0.464 -1.626 2.373; H -2.050 -1.668 1.359; C 1.051 1.478 1.139; C -0.360 1.725 1.205; C -1.091 1.688 2.528; C -1.142 1.839 0.010; C -0.690 1.535 -1.316; C -1.734 1.322 -2.389; C 0.694 1.271 -1.580; H 1.505 1.172 2.088; H 1.708 2.105 0.536; H -2.135 1.359 2.414; H -1.092 2.689 2.992; H -0.585 1.002 3.224; H -2.226 1.913 0.146; H -1.407 0.538 -3.089; H -2.707 1.027 -1.966; H -1.876 2.247 -2.973; H 0.892 0.821 -2.560; H 1.474 1.964 -1.266"}}, {"species": "Ru(MeCp)(dmpd)⁺", "spin": "doublet", "⟨S²⟩_in_ωB97M-V": 0.76, "starts_relaxed": {"by the learned potential": 30, "by DFT": 3}, "in_ωB97X-D3(BJ)": {"parts": [{"part": "Ru", "count": 1, "Hirshfeld_charge_e": 0.47, "Hirshfeld_spin": 0.74}, {"part": "MeCp", "count": 1, "distances_Å": {"Ru–C": [2.173, 2.188, 2.204, 2.236, 2.247]}, "Hirshfeld_charge_e": 0.25, "Hirshfeld_spin": 0.09}, {"part": "dmpd", "count": 1, "distances_Å": {"Ru–C": [2.172, 2.179, 2.2, 2.211, 2.222]}, "Hirshfeld_charge_e": 0.28, "Hirshfeld_spin": 0.18}], "angles_degrees": {"MeCp–Ru–dmpd": [164]}, "zero_point_energy_eV": 7.532, "atoms_Å": "Ru 0.000 0.000 0.000; C -0.736 -0.538 -2.042; C 0.610 -1.004 -1.916; C 1.763 -0.644 -2.801; C 0.640 -1.926 -0.819; C -0.686 -2.042 -0.287; C -1.536 -1.181 -1.052; H -1.088 0.182 -2.782; H 1.849 -1.391 -3.606; H 2.711 -0.641 -2.246; H 1.616 0.338 -3.271; H 1.522 -2.466 -0.472; H -0.998 -2.690 0.532; H -2.606 -1.037 -0.901; C -0.826 0.468 1.954; C -1.251 1.481 1.064; C -2.726 1.706 0.830; C -0.345 2.164 0.190; C 1.056 1.955 -0.031; C 1.656 2.623 -1.245; C 1.811 1.000 0.686; H 0.070 0.571 2.567; H -1.605 -0.154 2.403; H -3.310 0.819 1.112; H -3.059 2.537 1.474; H -2.949 1.971 -0.212; H -0.828 2.805 -0.553; H 2.512 2.052 -1.629; H 2.030 3.615 -0.945; H 0.923 2.766 -2.051; H 1.724 0.874 1.765; H 2.796 0.747 0.284"}}, {"species": "Ru(MeCp)(dmpd)⁻", "spin": "doublet", "⟨S²⟩_in_ωB97M-V": 0.76, "spins_relaxed": ["doublet", "quartet"], "starts_relaxed": {"by the learned potential": 30, "by DFT": 4}, "in_ωB97X-D3(BJ)": {"parts": [{"part": "Ru", "count": 1, "Hirshfeld_charge_e": 0.27, "Hirshfeld_spin": 0.69}, {"part": "MeCp", "count": 1, "distances_Å": {"Ru–C": [2.2, 2.219, 2.228, 2.245, 2.282]}, "Hirshfeld_charge_e": -0.54, "Hirshfeld_spin": 0.13}, {"part": "dmpd", "count": 1, "distances_Å": {"Ru–C": [2.048, 2.117, 2.129, 3.038, 3.916]}, "Hirshfeld_charge_e": -0.73, "Hirshfeld_spin": 0.19}], "angles_degrees": {"MeCp–Ru–dmpd": [167]}, "zero_point_energy_eV": 7.341, "atoms_Å": "Ru 0.000 0.000 0.000; C -0.215 -2.122 0.646; C 0.333 -1.414 1.760; C -0.279 -1.297 3.127; C 1.580 -0.855 1.346; C 1.833 -1.250 -0.014; C 0.716 -2.031 -0.451; H -1.155 -2.677 0.651; H 0.045 -2.121 3.792; H -1.378 -1.322 3.068; H 0.007 -0.347 3.606; H 2.243 -0.259 1.977; H 2.727 -1.016 -0.595; H 0.605 -2.508 -1.426; C -1.496 0.639 -1.355; C -0.207 1.250 -1.609; C 0.553 1.002 -2.892; C 0.377 2.027 -0.531; C -0.325 3.002 0.333; C 0.385 3.301 1.638; C -1.489 3.621 0.038; H -2.286 1.201 -0.841; H -1.881 -0.037 -2.132; H 0.328 1.775 -3.654; H 0.289 0.020 -3.317; H 1.641 1.014 -2.711; H 1.444 2.271 -0.657; H 0.458 2.382 2.241; H -0.130 4.083 2.219; H 1.419 3.636 1.441; H -2.001 3.441 -0.911; H -1.968 4.297 0.756"}}], "notes_on_the_results": {"doubts": ["The methods disagree on the spin of MeCp⁺: the singlet is lower in ωB97M-V, by up to 0.04 eV. The relaxed MeCp⁺ is taken as the triplet in every method.", "The methods disagree on the spin of Ru(MeCp)⁻: the quintet is lower in ωB97M-V, by up to 0.05 eV. The relaxed Ru(MeCp)⁻ is taken as the triplet in every method.", "In the reference determinant of B2GP-PLYP-D3(BJ), dmpd is a mixture of spins (⟨S²⟩ is 0.94, against 0.75 for a pure doublet), which makes B2GP-PLYP-D3(BJ) less sure."]}, "run_times": ["ωB97X-D3(BJ) relaxations of a neutral species, with its vibrations, and its single points in four functionals and with spin–orbit coupling, and its ions at that structure, its Hartree–Fock orbitals and its dipole in small fields, in PySCF (32 atoms): 2,498 s on 16 vCPUs (AMD EPYC).", "search over the ions' shapes, conformers and spins, with the learned potential OrbMol-v2, 4 runs (13 to 32 atoms): 58 to 249 s each on 4 vCPUs (AMD EPYC, Intel Xeon).", "ωB97X-D3(BJ) relaxations of a cation, with its vibrations, and its single points in four functionals and with spin–orbit coupling, in PySCF (32 atoms): 6,389 s on 16 vCPUs (Intel Xeon).", "ωB97X-D3(BJ) relaxations of an anion, with its vibrations, and its single points in four functionals and with spin–orbit coupling, in PySCF, 2 runs (32 atoms): 2,007 to 5,475 s each on 16 vCPUs (AMD EPYC).", "ωB97X-D3(BJ) relaxations of a neutral species, with its vibrations, and its single points in four functionals and with spin–orbit coupling, and its ions at that structure, its Hartree–Fock orbitals and its dipole in small fields, in PySCF, 2 runs (14 to 19 atoms): 1,453 to 2,824 s each on 8 vCPUs (AMD EPYC, Intel Xeon).", "ωB97X-D3(BJ) relaxations of a cation, with its vibrations, and its single points in four functionals and with spin–orbit coupling, in PySCF, 2 runs (14 to 19 atoms): 474 to 951 s each on 8 vCPUs (AMD EPYC).", "ωB97X-D3(BJ) relaxations of an anion, with its vibrations, and its single points in four functionals and with spin–orbit coupling, in PySCF, 2 runs (14 to 19 atoms): 1,745 to 3,574 s each on 8 vCPUs (AMD EPYC, Intel Xeon).", "ωB97X-D3(BJ) relaxations of a neutral species, with its vibrations, and its single points in four functionals and with spin–orbit coupling, and its ions at that structure, its Hartree–Fock orbitals and its dipole in small fields, in PySCF (13 atoms): 669 s on 4 vCPUs (AMD EPYC).", "ωB97X-D3(BJ) relaxations of a cation, with its vibrations, and its single points in four functionals and with spin–orbit coupling, in PySCF (13 atoms): 481 s on 4 vCPUs (AMD EPYC).", "ωB97X-D3(BJ) relaxations of an anion, with its vibrations, and its single points in four functionals and with spin–orbit coupling, in PySCF (13 atoms): 534 s on 4 vCPUs (AMD EPYC).", "ωB97X-D3(BJ) relaxations of a neutral species, with its vibrations, and its single points in four functionals and with spin–orbit coupling, in PySCF (18 atoms): 446 s on 8 vCPUs (AMD EPYC)."]}